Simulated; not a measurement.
{"formula": "AuInO2", "space_group": "R-3m", "property": "lattice thermal conductivity", "of": {"temperature_K": 600}, "method": {"name": "the phonons' Boltzmann equation with three-phonon, four-phonon and isotope scattering, and wave-like tunnelling between branches, on forces from r²SCAN", "program": "The DFT code, phono3py 4.13 and FourPhonon 1.3, with our own scripts for the force constants", "known_error": "In our test of r²SCAN near 300 K on 44 crystals that are bonded in three dimensions, it lay typically 13% above single crystals' measured values and 50% above polycrystals', and one in ten was off by a factor of 2."}, "notes": ["The conductivity is a mean over directions, for the perfect lattice as it is at 0 K, whether or not that survives to this temperature.", "The force constants were fitted to the forces in 108 randomly displaced supercells, without the long-range forces of Born charges, for which the crystal's gap in r²SCAN is too narrow.", "The strongest bonds set the cubic forces' share, which says little of a loosely held atom.", "The carriers' medians are weighted by the heat that each mode carries, and that of the free path needn't be the product of the other two. These medians follow whichever modes still carry the heat, so more scattering can raise them.", "Branches are counted from the lowest at each wavevector.", "The phonons' mesh has 3,969 wavevectors, and a listed mode's share of the heat is that of all its equivalent wavevectors together. The modes nearest Γ also stand for the longer waves that the mesh misses, so their shares, and those of the lowest frequencies, depend on the mesh. The four-phonon rates are sampled at random, so the lifetime and share of a mode that is scattered mostly that way can be far off.", "Tunnelling between branches is in the conductivity, and is left out of the shares of the heat and of the medians.", "The grains' walls are taken to scatter every phonon. The values by axis within one grain include tunnelling.", "The crystal is taken as perfectly ordered, and any mixing of its elements on one kind of site, as in a solid solution, would usually lower the conductivity, and greatly if their masses differ widely.", "Wavevectors q are in the reciprocal axes of the conventional cell.", "The values leave out spin–orbit coupling.", "The remaining notes are on the crystal's structure and ground state.", "The gap of an oxide of Zn, Cd, In or tetravalent Sn in r²SCAN is often half the real one."], "caution": "Some of these results are doubtful; see the notes after them.", "values": {"conductivity_W_per_m_K": 10, "conductivity_by_axis_W_per_m_K": {"a": 8.7, "b": 8.7, "c": 14}, "isotopically_pure_conductivity_W_per_m_K": 10, "conductivity_in_100_nm_grains_W_per_m_K": 7.0, "conductivity_by_axis_within_one_100_nm_grain_W_per_m_K": {"a": 6.0, "b": 6.0, "c": 9.1}, "frequency_below_which_heat_is_carried_in_100_nm_grains_cm-1": {"50%": 92, "90%": 206}, "percent_of_heat_by_the_lowest_three_branches_in_100_nm_grains": 54, "lattice_thermal_diffusivity_mm2_per_s": 3.9, "isochoric_heat_capacity_MJ_per_m3_K": 2.65, "heat_carriers": {"median_free_path_nm": 29, "median_speed_km_per_s": 2.3, "median_lifetime_ps": 12, "percent_of_heat_capacity_that_carries_half_the_heat": 2.6}, "frequency_below_which_heat_is_carried_cm-1": {"50%": 75, "90%": 178}, "percent_of_heat_by_frequency_cm-1": {"0 to 25": 16, "25 to 50": 24, "50 to 75": 9, "75 to 100": 18, "100 to 125": 9, "125 to 150": 7, "150 to 175": 5, "175 to 200": 3, "200 to 225": 2, "225 to 250": 1, "over 250": 5}, "percent_of_heat_by_branch": {"1": 22, "2": 16, "3": 27, "4": 9, "5": 16, "6": 5, "7 to 12": 5}, "modes_that_carry_the_most_heat": [{"branch": 1, "at": "q = (1/21, 0, 0)", "equivalent_wavevectors": 6, "frequency_cm-1": 6, "speed_km_per_s": 1.2, "lifetime_ps": 730, "percent_of_heat": 1.8}, {"branch": 3, "at": "q = (1/21, 0, 0)", "equivalent_wavevectors": 6, "frequency_cm-1": 24, "speed_km_per_s": 4.0, "lifetime_ps": 56, "percent_of_heat": 1.5}, {"branch": 2, "at": "q = (1/21, 1/21, 1/3)", "equivalent_wavevectors": 12, "frequency_cm-1": 27, "speed_km_per_s": 2.6, "lifetime_ps": 78, "percent_of_heat": 1.4}, {"branch": 2, "at": "q = (1/21, 0, 1/3)", "equivalent_wavevectors": 6, "frequency_cm-1": 21, "speed_km_per_s": 2.6, "lifetime_ps": 120, "percent_of_heat": 1.3}, {"branch": 2, "at": "q = (1/21, 0, 0)", "equivalent_wavevectors": 6, "frequency_cm-1": 12, "speed_km_per_s": 2.2, "lifetime_ps": 140, "percent_of_heat": 1.2}, {"branch": 1, "at": "q = (0, 1/21, 1/3)", "equivalent_wavevectors": 6, "frequency_cm-1": 16, "speed_km_per_s": 2.1, "lifetime_ps": 170, "percent_of_heat": 1.2}, {"branch": 3, "at": "q = (0, 0, 1/3)", "equivalent_wavevectors": 2, "frequency_cm-1": 37, "speed_km_per_s": 6.0, "lifetime_ps": 42, "percent_of_heat": 1.1}, {"branch": 2, "at": "q = (0, 1/21, 1/3)", "equivalent_wavevectors": 6, "frequency_cm-1": 21, "speed_km_per_s": 2.6, "lifetime_ps": 95, "percent_of_heat": 1.1}], "heat_capacity_weighted_anharmonic_linewidth_percent_of_frequency": 2.7, "cubic_forces_at_classical_thermal_displacements_percent_of_harmonic": 27, "four_phonon_percent_of_heat_carrying_phonons_scattering": 23, "tunnelling_percent_of_conductivity": 1}, "structure": {"cell": {"a": 3.32, "c": 18.549}, "sites": [["Au", "3a", 0, 0, 0], ["In", "3b", 0, 0, 0.5], ["O", "6c", 0, 0, 0.1105]], "relaxed_in": "r²SCAN", "starting_structure": "a calculated one from the Open Quantum Materials Database"}, "ground_state": {"method": "r²SCAN", "program": "dft", "energy_above_hull_meV_per_atom": 26, "magnetic_order": "none"}, "notes_on_the_results": {"notes": ["The conductivity would be 44% higher without four-phonon scattering, and 1% lower in the relaxation-time approximation.", "Our own correction for the longest sound waves, which phono3py's mesh samples poorly, gives 6% of the conductivity.", "By the fitted force constants, the lowest optical mode at Γ is 97 cm⁻¹, moving the atoms mostly perpendicular to c, with 51% of its kinetic energy on In and 42% on Au; and the lowest mode of the waves that double the cell, at q = (0, 0, 3/2), is 38 cm⁻¹, moving the atoms mostly perpendicular to c, with 80% of its kinetic energy on In and 20% on O. Under 40 cm⁻¹ the fit can be off by tens of cm⁻¹, and can hide a weak instability. A mode can be low because its atoms are heavy, so these shares needn't show which atom is held most loosely.", "A separate calculation of its harmonic spectrum, by frozen waves, found no imaginary mode at its own wavevectors."]}, "run_times": {"this_property": ["Drawing of randomly displaced supercells: 1 s on 4 vCPUs (AMD EPYC).", "r²SCAN single point, 98 runs: from 7 s (20 atoms, 60 k-points) to 40 s (32 atoms, 120 k-points) on 16 vCPUs (AMD EPYC), summing to 24 min.", "r²SCAN single point, 14 runs (16 atoms): from 19 s (4×4×4 k-mesh) to 24 s (80 k-points) on 4 vCPUs (AMD EPYC), summing to 5.1 min.", "phono3py and FourPhonon, phonon Boltzmann transport with three-phonon scattering and randomly sampled four-phonon processes, after a fit of force constants to given forces (4 atoms, 3,969 three-phonon q-points): 3.8 min on 16 vCPUs (AMD EPYC).", "Together these used 7.8 vCPU-hours."]}}